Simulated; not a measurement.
{"formula": "PdAuF6", "space_group": "P-1", "property": "lattice thermal conductivity", "of": {"temperature_K": 600}, "method": {"name": "the phonons' Boltzmann equation with three-phonon, four-phonon and isotope scattering but none by spins, and wave-like tunnelling between branches, on forces from r²SCAN+rVV10", "program": "The DFT code, phono3py 4.13 and FourPhonon 1.3, with our own scripts for the force constants", "known_error": "In our tests near 300 K, some in PBEsol, crystals that were too anharmonic for this method or had imaginary modes came out at 0.3 to 4 times the measured value."}, "notes": ["The crystal is taken as perfectly ordered, and any mixing of its elements on one kind of site, as in a solid solution, would usually lower the conductivity, and greatly if their masses differ widely.", "The forces are those of the antiferromagnetic state that was calculated, at 0 K. Heat that the spins carry is left out, and so is their scattering of phonons. That scattering would lower the lattice's part, above all where the spins are disordered. In our test at 300 K, MnF₂, MnO and MnTe, and NiO and Fe₂O₃ with a U, came out at 0.7 to 1.4 times their measured conductivities, but Cr₂O₃ at 3.4 times.", "An element's sites are numbered in the order in which the structure lists them.", "Wavevectors q are in the reciprocal axes of the conventional cell.", "The values leave out spin–orbit coupling.", "The remaining notes are on the crystal's structure and ground state.", "Without a U, the gap in r²SCAN+rVV10 of a compound with moments on an open d shell can be several times too narrow.", "With spin–orbit coupling a gap in r²SCAN+rVV10 is usually too narrow, so it needn't be nearer the real one than the gap without.", "r²SCAN+rVV10 can choose the wrong magnetic order, or give one to a crystal that really has none."], "caution": "Some of these results are doubtful; see the notes after them.", "values": {"conductivity_W_per_m_K": null}, "structure": {"cell": {"a": 5.068, "b": 4.822, "c": 5.345, "alpha": 72.21, "beta": 70.51, "gamma": 60.14}, "sites": [["Pd", "1a", 0, 0, 0], ["Au", "1h", 0.5, 0.5, 0.5], ["F", "2i", 0.06, 0.7408, 0.7531], ["F", "2i", 0.2462, 0.6061, 0.2179], ["F", "2i", 0.365, 0.0435, 0.7759]], "relaxed_in": "r²SCAN+rVV10", "starting_structure": "a calculated one from the Alexandria database"}, "ground_state": {"method": "r²SCAN+rVV10", "program": "dft", "energy_above_hull_meV_per_atom": 49, "magnetic_order": "antiferromagnetic"}, "notes_on_the_results": {"notes": ["Those differ slightly, which adds to the error of any difference between the runs, and can by itself fail a check.", "The conductivity isn't settled, since at 600 K the calculated widths of its phonons are on average 8.8% of their frequencies, and we trust this perturbation theory only up to 8%. The fitted force constants give no imaginary phonon.", "Much of the heat would pass by tunnelling between modes, which this method overestimates in a crystal of weakly bound layers, chains or molecules. The solution itself came to 1.63 W/(m K), as a mean over directions. That and the figures below may be far off, and count as no values. In our tests, crystals that were too anharmonic mostly came out at 0.4 to 0.9 times their measured conductivities, but CuI at 4 times. The force constants were fitted to the forces in 86 randomly displaced supercells, with Born charges found by perturbation theory with PBEsol+U, on the crystal as relaxed in that, with a U of 2.5 eV on Au.", "By direction, the solution came to 1.30 W/(m K) along a, 1.15 along b and 1.99 along c, and its principal values are 0.89, 1.97 and 2.02. The lowest lies 29° from b. The lowest isn't settled, since much of it is tunnelling between modes, which this method overestimates across weakly bound layers or chains.", "The heat capacity is 3.00 MJ/(m³ K). In displacements as large as classical thermal motion's, the cubic forces are 27% of the harmonic ones. The strongest bonds set that figure, which says little of a loosely held atom. Over all the modes, most of which carry little heat, the phonons' widths are on average 8.8% of their frequencies. Four-phonon collisions make 27% of the scattering of those that carry the heat.", "Half of the heat is carried by phonons below 48 cm⁻¹, and nine tenths below 294, in a spectrum that reaches 617 and whose widest gap runs from 386 to 452. Half is carried by free paths of over 4.4 nm, in modes that hold 2.4% of the heat capacity. Half is carried by phonons that are faster than 2.1 km/s, and half by those that live longer than 2.1 ps. These medians follow whichever modes still carry the heat, so more scattering can raise them.", "By frequency, in steps of 50 cm⁻¹ from zero, the shares of the heat are 53, 25, 7, 2, 1, 2, 3 and 2%, with 5% above 400. By branch, counted from the lowest at each wavevector, the first 6 carry 27, 26, 21, 3, 3 and 2%, and the other 18 together 18%.", "These are the 8 modes with the largest shares of the heat on this mesh of 1,331 wavevectors, each with its number of equivalent wavevectors, its frequency, speed and lifetime, and their joint share: branch 3 at q = (0, 0, 1/11), ×2, 22 cm⁻¹, 3.7 km/s, 18 ps, 2.0%; branch 3 at q = (1/11, 0, 0), ×2, 24 cm⁻¹, 3.6 km/s, 16 ps, 1.8%; branch 1 at q = (1/11, 1/11, 1/11), ×2, 13 cm⁻¹, 3.2 km/s, 15 ps, 1.4%; branch 3 at q = (0, 1/11, 0), ×2, 24 cm⁻¹, 3.3 km/s, 9.7 ps, 1.0%; branch 2 at q = (0, 1/11, 0), ×2, 15 cm⁻¹, 2.2 km/s, 19 ps, 0.9%; branch 1 at q = (1/11, 1/11, 0), ×2, 8 cm⁻¹, 1.9 km/s, 26 ps, 0.8%; branch 1 at q = (1/11, 0, 0), ×2, 11 cm⁻¹, 2.5 km/s, 13 ps, 0.7%; branch 3 at q = (0, 1/11, 1/11), ×2, 35 cm⁻¹, 4.0 km/s, 5.0 ps, 0.7%. The modes nearest Γ also stand for the longer waves that the mesh misses, so their shares, and those of the lowest frequencies, depend on the mesh. The four-phonon rates are sampled at random, so the lifetime and share of a mode that is scattered mostly that way can be far off.", "It would be 34% higher without four-phonon scattering, the same with one isotope of each element, and 2% lower by relaxation times, which treat every collision as resisting the flow. Tunnelling between modes gives 24% of it, or 0.39 W/(m K), which is left out of the shares of the heat above. Our own correction for the longest sound waves, which phono3py's mesh samples poorly, gives 6% of the conductivity. In grains of 100 nm, whose walls scatter every phonon, it is 1.51 W/(m K), or 93% as much. That includes 0.39 W/(m K) of tunnelling, which was calculated again with the walls' scattering added to the modes' widths. Of the heat in those grains, tunnelling aside, half is carried below 51 cm⁻¹ and nine tenths below 304, and the lowest three branches carry 72%. Tunnelling isn't calculated again for the mean values without four-phonon scattering and with one isotope of each element, but is held at 0.39 W/(m K).", "By the fitted force constants, the lowest optical mode at Γ is 96 cm⁻¹, with 100% of its kinetic energy on F (40% on F2 and 35% on F3); and the lowest mode of the waves that double the cell, at q = (1/2, 1/2, 0), is 30 cm⁻¹, with 50% of its kinetic energy on Au, 26% on Pd and 24% on F. Under 40 cm⁻¹ the fit can be off by tens of cm⁻¹, and can hide a weak instability. A mode can be low because its atoms are heavy, so these shares needn't show which atom is held most loosely.", "At 600 K its phonons are strongly damped. Heat then also shifts their frequencies, which is left out, and can change the value by a third or more.", "A separate calculation of its harmonic spectrum, by frozen waves, found no imaginary mode at its own wavevectors.", "The remaining notes are on the crystal's structure and ground state.", "Started from a learned potential's guess instead, DFT relaxes the crystal into another form, with space group P-1 and 13.28 Å³ per atom, which is 7 meV per atom lower, and which the energy above the hull doesn't count."]}, "run_times": {"this_property": ["Drawing of randomly displaced supercells: 2 s on 4 vCPUs (AMD EPYC).", "r²SCAN+rVV10 single point, 84 runs (spin-polarised): from 20 s (64 atoms, 2×2×2 k-mesh) to 2.5 min (80 atoms, 18 k-points) on 16 vCPUs, summing to 74 min.", "r²SCAN+rVV10 single point, 6 runs (spin-polarised): from 2.4 min (48 atoms, 12 k-points) to 14 min (80 atoms, 12 k-points) on 16 vCPUs, summing to 37 min.", "PBEsol+U single point, 4 runs (16 atoms, spin-polarised): from 10 s (24 k-points, light settings) to 24 s (60 k-points) on 4 vCPUs (Intel Xeon), summing to 75 s.", "PBEsol+U single point (16 atoms, 192 k-points, spin-polarised): 14 s on 16 vCPUs (Intel Xeon).", "PBEsol+U search for the lowest filling of the orbitals, 2 runs (16 atoms, 12 k-points, spin-polarised, light settings): 8 to 10 s each on 4 vCPUs (Intel Xeon).", "PBEsol+U relaxation, 2 runs (16 atoms, spin-polarised): 21 s (90 k-points, 9 steps) and 24 s (192 k-points, 2 steps) on 16 vCPUs (Intel Xeon).", "PBEsol+U single point with band energies, 3 runs (16 atoms, 192 k-points, spin-polarised): from 26 s (bands at 60 k-points) to 43 s (bands at 306 k-points) on 16 vCPUs (Intel Xeon), summing to 95 s.", "PBEsol+U DFPT permittivity and Born charges with their ground state (16 atoms, 192 k-points, further k-points of its own for the field's response, spin-polarised): 3.5 min on 16 vCPUs (Intel Xeon).", "phono3py and FourPhonon, phonon Boltzmann transport with three-phonon scattering and randomly sampled four-phonon processes, after a fit of force constants to given forces (8 atoms, 1,331 three-phonon q-points): 8.1 min on 16 vCPUs (AMD EPYC).", "Together these used 34 vCPU-hours."]}}